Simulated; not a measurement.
{"series": "Reductive elimination of H–X from SeHX, in the gas", "what_changes": "the ligand X", "about": "These values are gathered from the members' own records, and the series may have further members that aren't given here. A pair of members is compared in the methods that have both. The methods disagree on it if two put it in opposite orders, each by more than any stated margin, and it's otherwise too close to tell if one is within that margin. Signs are counted likewise. A percentage is null where the mean size is within the margin. Agreement between methods doesn't show that they're right.", "quantities": [{"quantity": "the reaction's enthalpy at 298 K, in kJ/mol", "methods_and_checks": ["Single points, in Gaussian bases, on PBE0-D3(BJ) structures, with shared vibrational and spin–orbit terms. CCSD(T) is in a triple-zeta basis, with MP2's correction to quadruple zeta. A member may never have been made. The check that follows covers only the members that are marked as within it. On 16 measured enthalpies of reductive elimination (of H2, CH4, SiH4 or a halogen, mostly from groups 13 and 14), ωB97M-V is off by a mean of 11 kJ/mol (3.7%), and passes the marks that were set beforehand."], "members": [{"member": "SeH2 (X = H)", "ωB97M-V": 203.0, "PBE0-D3(BJ)": 215.5, "r²SCAN-D4": 213.1, "ωB97M(2)": 210.3, "CCSD(T)": 203.8}, {"member": "SeHMe (X = Me)", "ωB97M-V": 134.8, "PBE0-D3(BJ)": 147.8, "r²SCAN-D4": 145.7, "ωB97M(2)": 142.8, "CCSD(T)": 137.3}, {"member": "SeHEt (X = Et)", "ωB97M-V": 147.2, "PBE0-D3(BJ)": 160.3, "r²SCAN-D4": 159.7, "ωB97M(2)": 156.1, "CCSD(T)": 151.0}, {"member": "SeH(nPr) (X = nPr, propyl)", "ωB97M-V": 147.8, "PBE0-D3(BJ)": 161.0, "r²SCAN-D4": 160.2, "ωB97M(2)": 157.2, "CCSD(T)": 152.2}, {"member": "SeH(iPr) (X = iPr, isopropyl)", "ωB97M-V": 153.8, "PBE0-D3(BJ)": 166.4, "r²SCAN-D4": 166.9, "ωB97M(2)": 163.8, "CCSD(T)": 159.2}, {"member": "SeH(iBu) (X = iBu, isobutyl)", "ωB97M-V": 147.2, "PBE0-D3(BJ)": 160.7, "r²SCAN-D4": 159.2, "ωB97M(2)": 156.6, "CCSD(T)": 151.9}, {"member": "SeH(tBu) (X = tBu, tert-butyl)", "ωB97M-V": 157.0, "PBE0-D3(BJ)": 168.7, "r²SCAN-D4": 169.9, "ωB97M(2)": 167.8, "CCSD(T)": 163.5}, {"member": "SeH(CF3) (X = CF3, trifluoromethyl)", "ωB97M-V": 135.4, "PBE0-D3(BJ)": 144.2, "r²SCAN-D4": 151.7, "ωB97M(2)": 140.7, "CCSD(T)": 131.8}, {"member": "SeH(vinyl) (X = vinyl, vinyl)", "note": "In ωB97M-V, the saddle is a mixture of spins (⟨S²⟩ is 0.49, against 0.00 for a pure singlet), and its energy isn't corrected for that.", "ωB97M-V": 151.7, "PBE0-D3(BJ)": 169.1, "r²SCAN-D4": 171.1, "ωB97M(2)": 160.9, "CCSD(T)": 154.6}, {"member": "SeHPh (X = Ph)", "note": "The DFT code warned of the saddle in ωB97M-V (changed spin), so that method's value is less sure. Its own record has more doubts.", "ωB97M-V": 147.2, "PBE0-D3(BJ)": 163.7, "r²SCAN-D4": 165.6, "ωB97M(2)": 158.7, "CCSD(T)": 153.1}, {"member": "SeH(SiH3) (X = SiH3, silyl)", "ωB97M-V": 241.7, "PBE0-D3(BJ)": 258.5, "r²SCAN-D4": 257.8, "ωB97M(2)": 250.1, "CCSD(T)": 244.2}, {"member": "SeH(SiMe3) (X = SiMe3, trimethylsilyl)", "ωB97M-V": 258.8, "PBE0-D3(BJ)": 274.9, "r²SCAN-D4": 274.0, "ωB97M(2)": 267.9, "CCSD(T)": 262.1}, {"member": "SeHF (X = F)", "note": "In ωB97M-V, the saddle is a mixture of spins (⟨S²⟩ is 0.14, against 0.00 for a pure singlet), and its energy isn't corrected for that.", "ωB97M-V": 71.4, "PBE0-D3(BJ)": 75.5, "r²SCAN-D4": 82.0, "ωB97M(2)": 75.2, "CCSD(T)": 58.4}, {"member": "SeHCl (X = Cl)", "ωB97M-V": 128.0, "PBE0-D3(BJ)": 140.6, "r²SCAN-D4": 140.1, "ωB97M(2)": 132.0, "CCSD(T)": 123.3}, {"member": "SeHBr (X = Br)", "note": "In ωB97M-V, the saddle is a mixture of spins (⟨S²⟩ is 0.90, against 0.00 for a pure singlet), and its energy isn't corrected for that.", "ωB97M-V": 153.3, "PBE0-D3(BJ)": 168.2, "r²SCAN-D4": 166.8, "ωB97M(2)": 159.8, "CCSD(T)": 150.4}, {"member": "SeHI (X = I)", "note": "Se has a degenerate ground state, whose spin–orbit lowering (about 12 kJ/mol to first order) is treated only roughly, and may be missed in part or wholly. Every method shares that error. Its own record has more doubts.", "ωB97M-V": 181.9, "PBE0-D3(BJ)": 198.3, "r²SCAN-D4": 196.7, "ωB97M(2)": 189.8, "CCSD(T)": 181.9}, {"member": "SeH(NCO) (X = NCO, isocyanato)", "ωB97M-V": 89.7, "PBE0-D3(BJ)": 101.7, "r²SCAN-D4": 101.1, "ωB97M(2)": 98.7, "CCSD(T)": 89.4}, {"member": "SeH(NH2) (X = NH2, amido)", "ωB97M-V": 97.6, "PBE0-D3(BJ)": 109.1, "r²SCAN-D4": 108.9, "ωB97M(2)": 104.9, "CCSD(T)": 96.3}, {"member": "SeH(NHMe) (X = NHMe, methylamido)", "ωB97M-V": 113.8, "PBE0-D3(BJ)": 125.5, "r²SCAN-D4": 126.9, "ωB97M(2)": 122.8, "CCSD(T)": 114.8}, {"member": "SeH(NHtBu) (X = NHtBu, tert-butylamido)", "ωB97M-V": 111.0, "PBE0-D3(BJ)": 123.5, "r²SCAN-D4": 123.6, "ωB97M(2)": 120.8, "CCSD(T)": 113.4}, {"member": "SeH(NMe2) (X = NMe2, dimethylamido)", "ωB97M-V": 120.8, "PBE0-D3(BJ)": 131.5, "r²SCAN-D4": 133.8, "ωB97M(2)": 131.8, "CCSD(T)": 124.4}, {"member": "SeH(NEtMe) (X = NEtMe, ethylmethylamido)", "ωB97M-V": 119.2, "PBE0-D3(BJ)": 130.3, "r²SCAN-D4": 131.9, "ωB97M(2)": 130.4, "CCSD(T)": 123.3}, {"member": "SeH(NEt2) (X = NEt2, diethylamido)", "ωB97M-V": 116.7, "PBE0-D3(BJ)": 128.1, "r²SCAN-D4": 129.0, "ωB97M(2)": 128.0, "CCSD(T)": 121.3}, {"member": "SeH(NiPr2) (X = NiPr2, diisopropylamido)", "ωB97M-V": 107.8, "PBE0-D3(BJ)": 120.5, "r²SCAN-D4": 118.8, "ωB97M(2)": 118.1, "CCSD(T)": 111.0}, {"member": "SeH(hmds) (X = hmds, bis(trimethylsilyl)amido)", "ωB97M-V": 102.9, "PBE0-D3(BJ)": 115.2, "r²SCAN-D4": 113.1, "ωB97M(2)": 113.9, "CCSD(T)": 107.0}, {"member": "SeH(OH) (X = OH, hydroxo)", "ωB97M-V": 74.9, "PBE0-D3(BJ)": 83.6, "r²SCAN-D4": 87.9, "ωB97M(2)": 82.0, "CCSD(T)": 70.3}, {"member": "SeH(OMe) (X = OMe, methoxo)", "ωB97M-V": 88.8, "PBE0-D3(BJ)": 97.2, "r²SCAN-D4": 103.0, "ωB97M(2)": 98.1, "CCSD(T)": 87.4}, {"member": "SeH(OEt) (X = OEt, ethoxo)", "ωB97M-V": 90.3, "PBE0-D3(BJ)": 99.1, "r²SCAN-D4": 104.8, "ωB97M(2)": 100.4, "CCSD(T)": 89.8}, {"member": "SeH(OiPr) (X = OiPr, isopropoxo)", "ωB97M-V": 89.8, "PBE0-D3(BJ)": 98.8, "r²SCAN-D4": 104.0, "ωB97M(2)": 100.1, "CCSD(T)": 89.9}, {"member": "SeH(OtBu) (X = OtBu, tert-butoxo)", "ωB97M-V": 86.6, "PBE0-D3(BJ)": 96.3, "r²SCAN-D4": 101.3, "ωB97M(2)": 97.1, "CCSD(T)": 87.3}, {"member": "SeH(OSiMe3) (X = OSiMe3, trimethylsiloxo)", "ωB97M-V": 81.6, "PBE0-D3(BJ)": 90.7, "r²SCAN-D4": 93.1, "ωB97M(2)": 90.6, "CCSD(T)": 79.9}, {"member": "SeH(SH) (X = SH, sulfanyl)", "ωB97M-V": 162.7, "PBE0-D3(BJ)": 179.1, "r²SCAN-D4": 178.3, "ωB97M(2)": 169.1, "CCSD(T)": 161.5}, {"member": "SeH(SMe) (X = SMe, methanethiolato)", "ωB97M-V": 177.6, "PBE0-D3(BJ)": 194.9, "r²SCAN-D4": 195.6, "ωB97M(2)": 185.3, "CCSD(T)": 178.0}], "agreement": {"margin": 4.0, "all methods": {"on_each_member's_sign": {"agree": 33, "disagree": 0}, "on_each_pair's_order": {"agree": 480, "disagree": 2, "too_close_to_tell": 46}}, "PBE0-D3(BJ) against ωB97M-V": {"on_each_member's_sign": {"agree": 33, "disagree": 0}, "on_each_pair's_order": {"agree": 494, "disagree": 0, "too_close_to_tell": 34}, "mean_difference": 12.3, "mean_absolute_difference_as_percent_of_the_mean_size": 9.3, "mean_absolute_difference_in_changes_between_members_as_percent_of_their_mean_size": 7.0}, "r²SCAN-D4 against ωB97M-V": {"on_each_member's_sign": {"agree": 33, "disagree": 0}, "on_each_pair's_order": {"agree": 495, "disagree": 0, "too_close_to_tell": 33}, "mean_difference": 13.4, "mean_absolute_difference_as_percent_of_the_mean_size": 10.1, "mean_absolute_difference_in_changes_between_members_as_percent_of_their_mean_size": 5.3}, "ωB97M(2) against ωB97M-V": {"on_each_member's_sign": {"agree": 33, "disagree": 0}, "on_each_pair's_order": {"agree": 489, "disagree": 0, "too_close_to_tell": 39}, "mean_difference": 8.78, "mean_absolute_difference_as_percent_of_the_mean_size": 6.6, "mean_absolute_difference_in_changes_between_members_as_percent_of_their_mean_size": 4.5}, "CCSD(T) against ωB97M-V": {"on_each_member's_sign": {"agree": 33, "disagree": 0}, "on_each_pair's_order": {"agree": 483, "disagree": 0, "too_close_to_tell": 45}, "mean_difference": 0.961, "mean_absolute_difference_as_percent_of_the_mean_size": 2.3, "mean_absolute_difference_in_changes_between_members_as_percent_of_their_mean_size": 8.5}}}, {"quantity": "the saddle point's enthalpy over the separate reactants at 298 K, in kJ/mol", "methods_and_checks": ["Single points, in Gaussian bases, on PBE0-D3(BJ) structures, with shared vibrational and spin–orbit terms. CCSD(T) is in a triple-zeta basis, with MP2's correction to quadruple zeta. A member may never have been made. The check that follows covers only the members that are marked as within it. A check on 9 measured activation energies (of β-hydride elimination from alkyls of B, Al and Ga, and of the decay of SiH4, Si2H6 and GeH4) missed its marks, as only 5 gave a saddle in PBE0. With ωB97M-V added for such saddles, 9 of the same cases give one, and ωB97M-V is off by a mean of 10 kJ/mol (6.3%), and most on Si2H6, whose saddle lies under its products. Its changes between like molecules are 83% off, and too few are clear for a verdict."], "members": [{"member": "SeH(CF3) (X = CF3, trifluoromethyl)", "note": "PBE0-D3(BJ) gave no saddle here that could be followed down to both sides, so for this barrier the structures and vibrations of the saddle and the reactants are ωB97M-V's. The saddle is a singlet, and leads to products of that spin or to their complex. Reaching the triplet product needs a change of spin, and a saddle in that spin may lie lower.", "ωB97M-V": 259.8, "PBE0-D3(BJ)": 258.7, "r²SCAN-D4": 256.3, "ωB97M(2)": 263.0, "CCSD(T)": 260.9}, {"member": "SeH(vinyl) (X = vinyl, vinyl)", "note": "The saddle is a singlet, and leads to products of that spin or to their complex. Reaching the triplet product needs a change of spin, and a saddle in that spin may lie lower. In ωB97M-V, the saddle is a mixture of spins (⟨S²⟩ is 0.49, against 0.00 for a pure singlet), and its energy isn't corrected for that.", "ωB97M-V": 189.1, "PBE0-D3(BJ)": 170.4, "r²SCAN-D4": 162.7, "ωB97M(2)": 195.4, "CCSD(T)": 175.9}, {"member": "SeHPh (X = Ph)", "note": "The saddle is a singlet, and leads to products of that spin or to their complex. Reaching the triplet product needs a change of spin, and a saddle in that spin may lie lower. The DFT code warned of the saddle in ωB97M-V (changed spin), so that method's value is less sure. The DFT code warned of the saddle in ωB97M(2) (changed spin), so that method's value is less sure. The DFT code warned of the saddle in r²SCAN-D4 (changed spin), so that method's value is less sure.", "ωB97M-V": 189.9, "PBE0-D3(BJ)": 190.5, "r²SCAN-D4": 188.4, "ωB97M(2)": 193.6, "CCSD(T)": 195.1}, {"member": "SeHF (X = F)", "note": "The saddle is a singlet, and leads to products of that spin or to their complex. Reaching the triplet product needs a change of spin, and a saddle in that spin may lie lower. In ωB97M-V, the saddle is a mixture of spins (⟨S²⟩ is 0.14, against 0.00 for a pure singlet), and its energy isn't corrected for that.", "ωB97M-V": 202.9, "PBE0-D3(BJ)": 197.2, "r²SCAN-D4": 186.3, "ωB97M(2)": 205.0, "CCSD(T)": 198.6}, {"member": "SeHCl (X = Cl)", "note": "PBE0-D3(BJ) gave no saddle here that could be followed down to both sides, so for this barrier the structures and vibrations of the saddle and the reactants are ωB97M-V's. The saddle is a singlet, and leads to products of that spin or to their complex. Reaching the triplet product needs a change of spin, and a saddle in that spin may lie lower.", "ωB97M-V": 194.7, "PBE0-D3(BJ)": 195.8, "r²SCAN-D4": 193.4, "ωB97M(2)": 196.5, "CCSD(T)": 194.9}, {"member": "SeHBr (X = Br)", "note": "The saddle is a singlet, and leads to products of that spin or to their complex. Reaching the triplet product needs a change of spin, and a saddle in that spin may lie lower. In ωB97M-V, the saddle is a mixture of spins (⟨S²⟩ is 0.90, against 0.00 for a pure singlet), and its energy isn't corrected for that.", "ωB97M-V": 203.6, "PBE0-D3(BJ)": 201.2, "r²SCAN-D4": 191.7, "ωB97M(2)": 216.0}, {"member": "SeHI (X = I)", "note": "The saddle is a singlet, and leads to products of that spin or to their complex. Reaching the triplet product needs a change of spin, and a saddle in that spin may lie lower. Se has a degenerate ground state, whose spin–orbit lowering (about 12 kJ/mol to first order) is treated only roughly, and may be missed in part or wholly. Every method shares that error. Its own record has more doubts.", "ωB97M-V": 219.2, "PBE0-D3(BJ)": 218.8, "r²SCAN-D4": 218.9, "ωB97M(2)": 221.0, "CCSD(T)": 216.2}, {"member": "SeH(NCO) (X = NCO, isocyanato)", "note": "The saddle is a singlet, and leads to products of that spin or to their complex. Reaching the triplet product needs a change of spin, and a saddle in that spin may lie lower.", "ωB97M-V": 176.4, "PBE0-D3(BJ)": 171.9, "r²SCAN-D4": 166.9, "ωB97M(2)": 177.9, "CCSD(T)": 175.7}, {"member": "SeH(NH2) (X = NH2, amido)", "note": "The saddle is a singlet, and leads to products of that spin or to their complex. Reaching the triplet product needs a change of spin, and a saddle in that spin may lie lower.", "ωB97M-V": 157.7, "PBE0-D3(BJ)": 150.9, "r²SCAN-D4": 145.9, "ωB97M(2)": 157.6, "CCSD(T)": 153.8}, {"member": "SeH(NHMe) (X = NHMe, methylamido)", "note": "The saddle is a singlet, and leads to products of that spin or to their complex. Reaching the triplet product needs a change of spin, and a saddle in that spin may lie lower.", "ωB97M-V": 149.3, "PBE0-D3(BJ)": 141.6, "r²SCAN-D4": 135.7, "ωB97M(2)": 147.8, "CCSD(T)": 143.8}, {"member": "SeH(NHtBu) (X = NHtBu, tert-butylamido)", "note": "The saddle is a singlet, and leads to products of that spin or to their complex. Reaching the triplet product needs a change of spin, and a saddle in that spin may lie lower.", "ωB97M-V": 145.1, "PBE0-D3(BJ)": 137.0, "r²SCAN-D4": 130.3, "ωB97M(2)": 142.4, "CCSD(T)": 138.4}, {"member": "SeH(NMe2) (X = NMe2, dimethylamido)", "note": "The saddle is a singlet, and leads to products of that spin or to their complex. Reaching the triplet product needs a change of spin, and a saddle in that spin may lie lower.", "ωB97M-V": 141.5, "PBE0-D3(BJ)": 133.5, "r²SCAN-D4": 127.1, "ωB97M(2)": 139.0, "CCSD(T)": 135.0}, {"member": "SeH(NEtMe) (X = NEtMe, ethylmethylamido)", "note": "The saddle is a singlet, and leads to products of that spin or to their complex. Reaching the triplet product needs a change of spin, and a saddle in that spin may lie lower.", "ωB97M-V": 141.2, "PBE0-D3(BJ)": 133.1, "r²SCAN-D4": 126.5, "ωB97M(2)": 138.4, "CCSD(T)": 134.3}, {"member": "SeH(NEt2) (X = NEt2, diethylamido)", "note": "The saddle is a singlet, and leads to products of that spin or to their complex. Reaching the triplet product needs a change of spin, and a saddle in that spin may lie lower.", "ωB97M-V": 139.1, "PBE0-D3(BJ)": 130.9, "r²SCAN-D4": 123.8, "ωB97M(2)": 136.3, "CCSD(T)": 132.1}, {"member": "SeH(NiPr2) (X = NiPr2, diisopropylamido)", "note": "The saddle is a singlet, and leads to products of that spin or to their complex. Reaching the triplet product needs a change of spin, and a saddle in that spin may lie lower.", "ωB97M-V": 137.2, "PBE0-D3(BJ)": 130.2, "r²SCAN-D4": 120.7, "ωB97M(2)": 131.8, "CCSD(T)": 127.1}, {"member": "SeH(hmds) (X = hmds, bis(trimethylsilyl)amido)", "note": "The saddle is a singlet, and leads to products of that spin or to their complex. Reaching the triplet product needs a change of spin, and a saddle in that spin may lie lower.", "ωB97M-V": 143.7, "PBE0-D3(BJ)": 135.7, "r²SCAN-D4": 129.7, "ωB97M(2)": 139.8, "CCSD(T)": 135.8}, {"member": "SeH(OH) (X = OH, hydroxo)", "note": "The saddle is a singlet, and leads to products of that spin or to their complex. Reaching the triplet product needs a change of spin, and a saddle in that spin may lie lower.", "ωB97M-V": 177.5, "PBE0-D3(BJ)": 173.4, "r²SCAN-D4": 167.2, "ωB97M(2)": 176.4, "CCSD(T)": 172.4}, {"member": "SeH(OMe) (X = OMe, methoxo)", "note": "The saddle is a singlet, and leads to products of that spin or to their complex. Reaching the triplet product needs a change of spin, and a saddle in that spin may lie lower.", "ωB97M-V": 169.4, "PBE0-D3(BJ)": 164.7, "r²SCAN-D4": 157.7, "ωB97M(2)": 166.8, "CCSD(T)": 162.9}, {"member": "SeH(OEt) (X = OEt, ethoxo)", "note": "The saddle is a singlet, and leads to products of that spin or to their complex. Reaching the triplet product needs a change of spin, and a saddle in that spin may lie lower.", "ωB97M-V": 169.0, "PBE0-D3(BJ)": 164.0, "r²SCAN-D4": 157.1, "ωB97M(2)": 166.2, "CCSD(T)": 162.4}, {"member": "SeH(OiPr) (X = OiPr, isopropoxo)", "note": "The saddle is a singlet, and leads to products of that spin or to their complex. Reaching the triplet product needs a change of spin, and a saddle in that spin may lie lower.", "ωB97M-V": 165.7, "PBE0-D3(BJ)": 160.3, "r²SCAN-D4": 152.9, "ωB97M(2)": 162.3, "CCSD(T)": 158.7}, {"member": "SeH(OtBu) (X = OtBu, tert-butoxo)", "note": "The saddle is a singlet, and leads to products of that spin or to their complex. Reaching the triplet product needs a change of spin, and a saddle in that spin may lie lower.", "ωB97M-V": 166.7, "PBE0-D3(BJ)": 161.0, "r²SCAN-D4": 153.5, "ωB97M(2)": 163.1, "CCSD(T)": 159.7}, {"member": "SeH(OSiMe3) (X = OSiMe3, trimethylsiloxo)", "note": "The saddle is a singlet, and leads to products of that spin or to their complex. Reaching the triplet product needs a change of spin, and a saddle in that spin may lie lower.", "ωB97M-V": 172.2, "PBE0-D3(BJ)": 167.3, "r²SCAN-D4": 161.4, "ωB97M(2)": 169.9, "CCSD(T)": 166.6}, {"member": "SeH(SH) (X = SH, sulfanyl)", "note": "The saddle is a singlet, and leads to products of that spin or to their complex. Reaching the triplet product needs a change of spin, and a saddle in that spin may lie lower. In enthalpy the saddle lies below the separate products, so parting those takes more than this barrier.", "ωB97M-V": 161.7, "PBE0-D3(BJ)": 154.8, "r²SCAN-D4": 152.1, "ωB97M(2)": 161.8, "CCSD(T)": 159.5}, {"member": "SeH(SMe) (X = SMe, methanethiolato)", "note": "The saddle is a singlet, and leads to products of that spin or to their complex. Reaching the triplet product needs a change of spin, and a saddle in that spin may lie lower. In enthalpy the saddle lies below the separate products, so parting those takes more than this barrier.", "ωB97M-V": 145.6, "PBE0-D3(BJ)": 135.9, "r²SCAN-D4": 131.2, "ωB97M(2)": 144.1, "CCSD(T)": 141.0}], "agreement": {"margin": 4.0, "all methods": {"on_each_member's_sign": {"agree": 24, "disagree": 0}, "on_each_pair's_order": {"agree": 234, "disagree": 3, "too_close_to_tell": 39}}, "PBE0-D3(BJ) against ωB97M-V": {"on_each_member's_sign": {"agree": 24, "disagree": 0}, "on_each_pair's_order": {"agree": 243, "disagree": 0, "too_close_to_tell": 33}, "mean_difference": -5.81, "mean_absolute_difference_as_percent_of_the_mean_size": 3.5, "mean_absolute_difference_in_changes_between_members_as_percent_of_their_mean_size": 13.0}, "r²SCAN-D4 against ωB97M-V": {"on_each_member's_sign": {"agree": 24, "disagree": 0}, "on_each_pair's_order": {"agree": 242, "disagree": 3, "too_close_to_tell": 31}, "mean_difference": -11.7, "mean_absolute_difference_as_percent_of_the_mean_size": 6.8, "mean_absolute_difference_in_changes_between_members_as_percent_of_their_mean_size": 18.4}, "ωB97M(2) against ωB97M-V": {"on_each_member's_sign": {"agree": 24, "disagree": 0}, "on_each_pair's_order": {"agree": 246, "disagree": 0, "too_close_to_tell": 30}, "mean_difference": -0.254, "mean_absolute_difference_as_percent_of_the_mean_size": 1.7, "mean_absolute_difference_in_changes_between_members_as_percent_of_their_mean_size": 12.6}, "CCSD(T) against ωB97M-V": {"on_each_member's_sign": {"agree": 23, "disagree": 0}, "on_each_pair's_order": {"agree": 219, "disagree": 0, "too_close_to_tell": 34}, "mean_difference": -4.95, "mean_absolute_difference_as_percent_of_the_mean_size": 3.2, "mean_absolute_difference_in_changes_between_members_as_percent_of_their_mean_size": 13.1}}}]}